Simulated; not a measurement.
{"property": "core-level binding energies and their shifts (XPS)", "surface": "4H-SiC(0001), with one H on each top Si atom", "species": "What this step leaves on the surface.", "step": "Ligand exchange on a hydrogen-ended face, on 4H-SiC(0001), with one H on each top Si atom: HfCl₄ binds at Si–H and loses Cl as HCl", "equation": "Si–H* + HfCl₄ → Si–HfCl₃* + HCl", "notation": "A star marks what is bound to the surface.", "molecules": ["HfCl₄, hafnium tetrachloride", "HCl, hydrogen chloride"], "structure_from": "r²SCAN+rVV10 in our DFT code relaxed it, after a search with a learned potential. In that functional the step's energy is +2.22 eV, where a negative one is downhill. That doesn't show that the step occurs, and the product may have lower forms.", "series": ["Core levels after a step on several surfaces: HfCl₄ binds at X–H and loses Cl as HCl, changing the surface", "Core levels after a step on 4H-SiC(0001), with one H on each top Si atom: MCl₄ binds at Si–H and loses Cl as HCl, changing the central atom M", "Core levels after a step on 4H-SiC(0001), with one H on each top Si atom: HfL₄ binds at Si–H and loses L as HL, changing the ligand L"], "slab": "The slab was cut from the bulk crystal, with 4 bilayers and an H-capped back. The lowest bilayer and its H are held. Here its cell has 48 C, 48 Si, 23 H, Hf and 3 Cl in all, on 0.98 nm², which makes 1.02 of the added species per nm². It ends on a hexagonally stacked bilayer, which is one of this polytype's two sorts of terrace.", "definition": "A binding energy is the energy that takes one electron out of that atom's core shell, with the other electrons relaxed and the nuclei held, as in the main line of an X-ray photoelectron spectrum (XPS). It counts from the clean face's vacuum level, with the substrate's own lines held where they are on the clean face, as spectra are aligned in practice. A measured spectrum counts from the sample's Fermi level, and so lies several eV lower, so it's the distances between the lines here, the substrate's included, that compare with one. A shift is this line less the other, so that a positive one is a higher binding energy. Its initial-state part is the change in the depth of the shell's Kohn–Sham level without a hole, and its final-state part is the rest, which is negative where the hole is better screened. Satellites, multiplets and vibrations are left out.", "method": "Plane-wave PAW DFT in VASP 6.6.1, in r²SCAN, HSE06 and PBEsol, all on that one structure, with a cutoff of 450 eV, real-space projectors, Gaussian smearing of 0.05 eV, the Γ point, and the Coulomb kernel cut off across the vacuum. The PAW files are C, Si_GW, H, Hf_sv_GW and Cl_GW. Each energy is the difference of two self-consistent total energies, with and without the hole (ΔSCF). The hole is spherical and has no spin, and the rest of the core is frozen. The runs have no spin. The electron leaves the slab. Our own classical correction turns the thin slab, with a hole in every cell, into a thick solid with one hole. It treats the hole as a charge in a layered dielectric (after Komsa and Pasquarello, Phys. Rev. Lett. 110, 095505, 2013), whose permittivity is the slab's own answer to a field in r²SCAN. With a hole the bands' fillings are held, with few or no empty bands, so VASP's warnings of too few bands and of their order are expected. The energy is minimised until a step gains under 3 meV, or for at most 16 steps (twice, if those still gain over 30), in PBEsol from the ground state's orbitals, and then in each other functional from the last one's. That aims at the state which grows out of the ground state, though where the hole pulls an empty level down, electrons can drift into it. Charges are Bader's, from critic2, and count the hole's own. They're only a rough guide to a shift, since a hole makes its atom's basin swell, and the border between two atoms of one element moves easily. So a species' gain of Bader electrons overstates what the hole draws from the slab, most of all where its atom is bonded to the surface. A bond here is a distance within about 0.4 Å of the sum of two covalent radii.", "scale": "The calculation gives only differences, so each functional is made to match one measured line of each element, which no shift depends on: Hf 4f7/2 at 14.2 eV from the Fermi level in hafnium (as given by the X-Ray Data Booklet), with HSE06 made to match r²SCAN on HfCl4 gas instead; Cl 2p3/2 at 207.39 eV in HCl gas (as given by Beach, 1985); Si 2p3/2 at 107.1 eV in SiH4 gas (our estimate from the 107.3 eV that Ozaki et al., 2016 give for Si 2p, which we take for the doublet's centre); C 1s at 290.84 eV in CH4 gas (as given by Wang and Chong, 2025). ", "known_errors": "Our lab check was on bare and ended faces of Si, Ge, diamond and SiC, small organic molecules on Si and Ge, and bare III–V faces. r²SCAN missed 31 measured shifts between two lines of one element in one sample by 0.12 eV on average, or 25% of their mean size (HSE06 by 0.12 eV and PBEsol by 0.14 eV), and by 0.6 at most, and had the right sign in 24 of the 25 of 0.2 eV or more. It missed 6 distances between lines of unlike elements by 0.17 eV on average, or 0.06% (HSE06 by 0.16 eV and PBEsol by 0.24 eV), and by 0.3 at most. In a change of those from one species or surface to another it missed by 0.23 eV, or 25% of the changes' mean size. That met our own marks. It had no case like this one, with such a species on this sort of substrate, so these values' errors may be larger. A transition metal's own line in a compound is less sure: r²SCAN missed 6 measured shifts of Ti, Cr, Fe and Co between gases by 0.45 eV on average, or 18% (HSE06 by 0.30 eV). The scale of Hf is set in a metallic crystal, and carries over to other materials less well. On such scales r²SCAN's binding energies of gases were off from measurements by -0.1 to +0.1 eV for Sn, -1.2 to -0.3 eV for Ti, -1.1 to -0.3 eV for Cr, +0.3 to +0.4 eV for Fe and +0.2 to +0.9 eV for Co (at most 0.3%), and no other element was tested. A distance between such a line and another element's has that error too, and shifts between like compounds should be surer. On the molecules by which we chose the PAW files, r²SCAN's shifts differed on average from those of all-electron PySCF, whose whole core relaxes, by 0.04 eV for Hf (2%; 3 molecules; 0.25 eV in the final-state part alone), 0.09 eV for Cl (3%; 7 molecules; 0.03 eV in the final-state part alone), 0.18 eV for Si (7%; 6 molecules; 0.11 eV in the final-state part alone) and 0.05 eV for C (1%; 10 molecules; 0.03 eV in the final-state part alone). In tests on a few insulators and semiconductors, a line moved by 0.03 eV on average and 0.16 at most with the holes twice as far apart, at the same coverage (21 holes, in PBEsol); by 0.03 eV on average and 0.10 at most with a thicker slab (9 holes, in PBEsol); by 0.01 eV on average and 0.08 at most with a finer k-mesh (15 holes, in PBEsol); by 0.03 eV on average and 0.13 at most with a cutoff of 600 eV and exact projectors (9 holes, in r²SCAN). Between our thin slabs of one compound, the distance of the substrate's own lines from each other varies by up to about 0.4 eV (0.7 in SrTiO₃). No shift of a surface species from a free molecule was checked against measurements, and such a one also has the error of the face's vacuum level. The lines are for this coverage, and include the field of the species in the other cells. In three PBEsol tests outside metals, a quarter of the coverage moved a line by 0.14 to 0.37 eV, or 14 to 27% of the species' change to the vacuum level. A line also depends on its structure: bonds 0.02 Å shorter moved one molecule's Hf 4f by 0.22 eV.", "substrate": {"about": "Its own lines are of a hole on one atom near the clean slab's middle, which is only 4 Å under its outermost atoms, moved by their initial-state shifts to the mean of that element's atoms there.", "binding_energy_eV": {"Si 2p3/2": {"r²SCAN": 105.63, "HSE06": 105.64, "PBEsol": 105.58}, "C 1s": {"r²SCAN": 287.96, "HSE06": 288.04, "PBEsol": 288.17}}, "electronic_permittivity_in_the_slab's_middle_in_r²SCAN": 6.7, "change_of_the_vacuum_level_from_the_clean_face's_in_r²SCAN_eV": 0.36}, "lines": [{"line": "Hf 4f7/2", "atom": "Hf1", "which_is": "Hf in Cl3Hf, bonded to 3 Cl, and to Si of the surface", "atoms_like_it_with_itself": 1, "bond_lengths_ang": {"Cl": [2.29, 2.29, 2.33], "surface Si": [2.89]}, "height_over_the_clean_face's_outermost_heavy_atom_ang": 2.8, "binding_energy_eV": {"r²SCAN": 22.28, "HSE06": 22.26, "PBEsol": 21.95}, "shifts": [{"from": "free HfCl4's Hf bonded to 4 Cl", "eV": {"r²SCAN": -1.99, "HSE06": -2.01, "PBEsol": -1.94}, "initial-state_part_in_r²SCAN_eV": -0.24, "final-state_part_in_r²SCAN_eV": -1.75}], "in_r²SCAN": {"bader_charge_without_and_with_the_hole_e": [2.15, 1.94], "species'_gain_of_bader_electrons_with_the_hole": 0.6, "correction_for_the_hole's_images_already_included_eV": 3.59}}, {"line": "Cl 2p3/2", "atom": "Cl2", "which_is": "Cl in Cl3Hf, bonded to Hf", "atoms_like_it_with_itself": 1, "bond_lengths_ang": {"Hf": [2.33]}, "height_over_the_clean_face's_outermost_heavy_atom_ang": 3.8, "binding_energy_eV": {"r²SCAN": 204.07, "HSE06": 204.07, "PBEsol": 204.11}, "shifts": [{"from": "free HfCl4's Cl bonded to Hf", "eV": {"r²SCAN": -2.06, "HSE06": -2.08, "PBEsol": -2.03}, "initial-state_part_in_r²SCAN_eV": -0.61, "final-state_part_in_r²SCAN_eV": -1.45}], "in_r²SCAN": {"bader_charge_without_and_with_the_hole_e": [-0.6, 0.08], "species'_gain_of_bader_electrons_with_the_hole": 0.29, "correction_for_the_hole's_images_already_included_eV": 3.72}}, {"line": "Cl 2p3/2", "atom": "Cl3", "which_is": "Cl in Cl3Hf, bonded to Hf", "atoms_like_it_with_itself": 2, "bond_lengths_ang": {"Hf": [2.29]}, "height_over_the_clean_face's_outermost_heavy_atom_ang": 3.8, "binding_energy_eV": {"r²SCAN": 204.55, "HSE06": 204.55, "PBEsol": 204.58}, "shifts": [{"from": "free HfCl4's Cl bonded to Hf", "eV": {"r²SCAN": -1.58, "HSE06": -1.6, "PBEsol": -1.56}, "initial-state_part_in_r²SCAN_eV": -0.24, "final-state_part_in_r²SCAN_eV": -1.34}], "in_r²SCAN": {"bader_charge_without_and_with_the_hole_e": [-0.56, 0.11], "species'_gain_of_bader_electrons_with_the_hole": 0.25, "correction_for_the_hole's_images_already_included_eV": 3.77}}, {"line": "Si 2p3/2", "atom": "Si4", "which_is": "surface Si bonded to 3 C, and to Hf of the species", "atoms_like_it_with_itself": 1, "bond_lengths_ang": {"C": [1.91, 1.91, 1.93], "species Hf": [2.89]}, "height_over_the_clean_face's_outermost_heavy_atom_ang": 0.1, "binding_energy_eV": {"r²SCAN": 104.87, "HSE06": 104.93, "PBEsol": 104.92}, "shifts": [{"from": "the substrate's own line", "eV": {"r²SCAN": -0.76, "HSE06": -0.71, "PBEsol": -0.66}, "initial-state_part_in_r²SCAN_eV": -0.57, "final-state_part_in_r²SCAN_eV": -0.19}], "in_r²SCAN": {"bader_charge_without_and_with_the_hole_e": [1.63, 0.87], "correction_for_the_hole's_images_already_included_eV": 3.21}}], "agreement_of_the_functionals": {"shifts_whose_sign_they_agree_on": 4, "shifts_whose_sign_they_disagree_on": 0, "their_mean_span": "0.07 eV, or 4% of the shifts' mean size"}, "clean_face's_top_atoms'_binding_energies_in_r²SCAN_eV": ["Si bonded to H and 3 C, 0.0 Å deep: 105.52"], "structure": {"about": "In Å, with z along the outward normal. The atoms with lines are numbered, and the rest of the species and the slab's nearest atoms follow.", "cell_ang": [[10.652, 0.0, 0.0], [-5.326, 9.225, 0.0], [0.0, 0.0, 24.0]], "atoms": ["Hf1 0.00 0.00 0.00", "Cl2 1.09 1.84 0.92", "Cl3 0.99 -1.83 0.96", "Si4 -0.47 -0.82 -2.73", "Cl -2.08 -0.01 0.97", "C -1.39 0.67 -3.50", "C 1.28 -0.88 -3.50", "C -1.37 -2.38 -3.42", "H -0.52 2.06 -1.37", "H 2.05 0.57 -1.38", "H -3.17 0.70 -1.39", "H 2.21 -2.40 -1.39", "Si -0.51 2.18 -2.89", "Si 2.15 0.64 -2.89", "Si 2.18 -2.41 -2.87", "Si -3.16 0.68 -2.87", "Si -3.15 -2.40 -2.83", "Si -0.49 -3.94 -2.83", "H 2.17 3.74 -1.35", "Si -1.38 -2.39 -5.33", "Si -1.39 0.66 -5.37", "Si 1.28 -0.88 -5.37", "C -0.50 -0.87 -6.00", "H -3.19 -2.40 -1.34", "H -0.47 -3.97 -1.34", "C 1.28 2.20 -3.46"]}, "run_times": ["the ground state of a slab in VASP, in PBEsol and then r²SCAN and then HSE06, with its answer to a field (123 atoms): 888 s on 16 vCPUs (AMD EPYC).", "a core hole of a slab in VASP, in PBEsol and then r²SCAN and then HSE06, 4 runs (123 atoms): 452 to 582 s each on 16 vCPUs (AMD EPYC)."]}